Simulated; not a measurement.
{"formula": "C4H6N11NaO2", "space_group": "C2/c", "property": "electric field gradients and quadrupole couplings", "method": {"name": "r²SCAN+rVV10", "program": "dft", "known_error": "In our tests on 74 crystals, 83 quadrupole couplings of various elements lay typically 10% from the measured ones, and within 25% four times in five, though small ones can be far off."}, "notes": ["The gradients are for atoms at rest. Vzz is the tensor's principal value of largest size. A coupling is the size of eQVzz/h, for the isotope's tabulated quadrupole moment Q (Stone, IAEA, INDC(NDS)-0833, 2021). A site's number counts its element's sites in the structure's order.", "Our tests had no ²H, and no ¹⁴N in a molecule. Where water or a CH₃, NH₃ or NH₄ group turns, a measured coupling is an average, and can be far smaller.", "The remaining notes are on the crystal's structure and ground state.", "The gap in r²SCAN+rVV10 is typically 20 to 30% too narrow, by our tests."], "caution": "Some of these results are doubtful; see the notes after them.", "values": {"sites": {"Na": {"Vzz_1e21_V_per_m2": 1.05, "asymmetry": 0.22, "Vzz_axis": "at 58° to its shortest bond (to O)", "isotope": "23Na", "quadrupole_coupling_size_MHz": 2.64, "highest_NQR_line_MHz": 1.33}, "C1": {"Vzz_1e21_V_per_m2": 1.64, "asymmetry": 0.36}, "C2": {"Vzz_1e21_V_per_m2": -2.97, "asymmetry": 0.25}, "O": {"Vzz_1e21_V_per_m2": -13.9, "asymmetry": 0.82, "isotope": "17O", "quadrupole_coupling_size_MHz": 8.61, "highest_NQR_line_MHz": 2.35}, "N1": {"Vzz_1e21_V_per_m2": -6.62, "asymmetry": 0.44, "isotope": "14N", "quadrupole_coupling_size_MHz": 3.27, "highest_NQR_line_MHz": 2.82}, "N2": {"Vzz_1e21_V_per_m2": -7.44, "asymmetry": 0.92, "isotope": "14N", "quadrupole_coupling_size_MHz": 3.67, "highest_NQR_line_MHz": 3.6}, "N3": {"Vzz_1e21_V_per_m2": -5.13, "asymmetry": 0.61, "isotope": "14N", "quadrupole_coupling_size_MHz": 2.54, "highest_NQR_line_MHz": 2.29}, "N4": {"Vzz_1e21_V_per_m2": -9.01, "asymmetry": 0.77, "isotope": "14N", "quadrupole_coupling_size_MHz": 4.45, "highest_NQR_line_MHz": 4.2}, "N5": {"Vzz_1e21_V_per_m2": -9.58, "asymmetry": 0.4, "isotope": "14N", "quadrupole_coupling_size_MHz": 4.74, "highest_NQR_line_MHz": 4.02}, "N6": {"Vzz_1e21_V_per_m2": -8.67, "asymmetry": 0.41, "isotope": "14N", "quadrupole_coupling_size_MHz": 4.28, "highest_NQR_line_MHz": 3.65}, "H1": {"Vzz_1e21_V_per_m2": 3.62, "asymmetry": 0.13, "isotope": "2H", "quadrupole_coupling_size_MHz": 0.25, "highest_NQR_line_MHz": 0.196}, "H2": {"Vzz_1e21_V_per_m2": 3.66, "asymmetry": 0.13, "isotope": "2H", "quadrupole_coupling_size_MHz": 0.253, "highest_NQR_line_MHz": 0.198}, "H3": {"Vzz_1e21_V_per_m2": 2.83, "asymmetry": 0.04, "isotope": "2H", "quadrupole_coupling_size_MHz": 0.195, "highest_NQR_line_MHz": 0.148}}}, "structure": {"cell": {"a": 16.09, "b": 9.096, "c": 6.927, "beta": 106.01}, "sites": [["Na", "4e", 0, 0.0707, 0.25], ["C", "8f", 0.0578, 0.4394, 0.3556], ["C", "8f", 0.1983, 0.4683, 0.6122], ["O", "8f", 0.0748, 0.1132, 0.9842], ["N", "4e", 0, 0.3441, 0.25], ["N", "8f", 0.039, 0.419, 0.8219], ["N", "8f", 0.132, 0.3906, 0.4981], ["N", "8f", 0.1421, 0.2483, 0.5548], ["N", "8f", 0.2125, 0.2429, 0.6984], ["N", "8f", 0.2492, 0.3775, 0.739], ["H", "8f", 0.0666, 0.2147, 0.9364], ["H", "8f", 0.1354, 0.1073, 0.0611], ["H", "8f", 0.208, 0.4152, 0.1028]], "relaxed_in": "r²SCAN+rVV10", "starting_structure": "a measured one from the Crystallography Open Database"}, "ground_state": {"method": "r²SCAN+rVV10", "program": "dft", "energy_above_hull_meV_per_atom": 284, "magnetic_order": "none"}, "notes_on_the_results": {"notes": ["Where the asymmetry is near 1, Vzz's sign and axis say little.", "The remaining notes are on the crystal's structure and ground state.", "Its volume ends 5% smaller than in the measured structure from which it began. The calculation leaves out thermal and zero-point expansion."]}, "run_times": {"this_property": ["r²SCAN+rVV10 single point with electric field gradients (48 atoms, 80 k-points): 18 s on 16 vCPUs (AMD EPYC)."]}}